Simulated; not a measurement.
{"series": "decomposition of an adsorbed fragment, as the crystal changes (reaction: SnH₃* → SnH₂* + H*; face: (001)-2×1; cover of the other sites: none; other atom's group: H; strain: that of growth on Si; at the two atoms of one dimer (Si–SnH₃ and Si–H))", "what_changes": "the crystal", "about": "These values are gathered from the members' own records, and the series may have further members that aren't given here. A pair of members is compared in the methods that have both. The methods disagree on it if two put it in opposite orders, each by more than any stated margin, and it's otherwise too close to tell if one is within that margin. Signs are counted likewise. A percentage is null where the mean size is within the margin. Agreement between methods doesn't show that they're right.", "quantities": [{"quantity": "the barrier from the lowest earlier minimum on the surface to the saddle, in eV", "methods_and_checks": ["Plane-wave PAW DFT on slabs in the DFT code, with no zero-point terms. A learned potential proposed the structures, r²SCAN+rVV10 converged them, and any other method is a single point on those. This sort of step missed our check against measurements. Against a barrier that we estimated from the measured lifetime of SiH₃ on Si(001) and an assumed prefactor, with zero-point terms added and the lowest of our mechanisms, r²SCAN+rVV10 was 0.34 eV too low (36% of its size). On the same structures the error was 0.34 eV (37%) in HSE06-D3(BJ), 0.53 eV (56%) in rev-vdW-DF2, 0.40 eV (43%) in RPBE. RPBE has no dispersion term, so can put a state that dispersion binds, as it does a large adsorbed molecule, far too high. The methods' agreement is therefore also counted without it."], "members": [{"member": "Si", "note": "Its own record lists a doubt.", "r²SCAN+rVV10": 0.18, "HSE06-D3(BJ)": 0.18, "rev-vdW-DF2": 0.13, "RPBE": 0.36}, {"member": "Si₀.₅Ge₀.₅", "note": "Its own record lists a doubt.", "r²SCAN+rVV10": 0.3, "HSE06-D3(BJ)": 0.34, "rev-vdW-DF2": 0.27, "RPBE": 0.45}], "agreement": {"margin": 0.03, "all methods but RPBE": {"on_each_member's_sign": {"agree": 2, "disagree": 0}, "on_each_pair's_order": {"agree": 1, "disagree": 0}}, "all methods": {"on_each_member's_sign": {"agree": 2, "disagree": 0}, "on_each_pair's_order": {"agree": 1, "disagree": 0}}, "HSE06-D3(BJ) against r²SCAN+rVV10": {"on_each_member's_sign": {"agree": 2, "disagree": 0}, "on_each_pair's_order": {"agree": 1, "disagree": 0}, "mean_difference": 0.02, "mean_absolute_difference_as_percent_of_the_mean_size": 8.3, "mean_absolute_difference_in_changes_between_members_as_percent_of_their_mean_size": 33.3}, "rev-vdW-DF2 against r²SCAN+rVV10": {"on_each_member's_sign": {"agree": 2, "disagree": 0}, "on_each_pair's_order": {"agree": 1, "disagree": 0}, "mean_difference": -0.04, "mean_absolute_difference_as_percent_of_the_mean_size": 16.7, "mean_absolute_difference_in_changes_between_members_as_percent_of_their_mean_size": 16.7}, "RPBE against r²SCAN+rVV10": {"on_each_member's_sign": {"agree": 2, "disagree": 0}, "on_each_pair's_order": {"agree": 1, "disagree": 0}, "mean_difference": 0.165, "mean_absolute_difference_as_percent_of_the_mean_size": 68.8, "mean_absolute_difference_in_changes_between_members_as_percent_of_their_mean_size": 25.0}}}, {"quantity": "the largest rise on the whole way from the reactants to the products, any desorption included, in eV", "methods_and_checks": ["Plane-wave PAW DFT on slabs in the DFT code, with no zero-point terms. A learned potential proposed the structures, r²SCAN+rVV10 converged them, and any other method is a single point on those. This sort of step missed our check against measurements. Against a barrier that we estimated from the measured lifetime of SiH₃ on Si(001) and an assumed prefactor, with zero-point terms added and the lowest of our mechanisms, r²SCAN+rVV10 was 0.34 eV too low (36% of its size). On the same structures the error was 0.34 eV (37%) in HSE06-D3(BJ), 0.53 eV (56%) in rev-vdW-DF2, 0.40 eV (43%) in RPBE. RPBE has no dispersion term, so can put a state that dispersion binds, as it does a large adsorbed molecule, far too high. The methods' agreement is therefore also counted without it."], "members": [{"member": "Si", "note": "Its own record lists a doubt.", "r²SCAN+rVV10": 0.18, "HSE06-D3(BJ)": 0.18, "rev-vdW-DF2": 0.13, "RPBE": 0.36}, {"member": "Si₀.₅Ge₀.₅", "note": "Its own record lists a doubt.", "r²SCAN+rVV10": 0.3, "HSE06-D3(BJ)": 0.34, "rev-vdW-DF2": 0.27, "RPBE": 0.45}], "agreement": {"margin": 0.03, "all methods but RPBE": {"on_each_member's_sign": {"agree": 2, "disagree": 0}, "on_each_pair's_order": {"agree": 1, "disagree": 0}}, "all methods": {"on_each_member's_sign": {"agree": 2, "disagree": 0}, "on_each_pair's_order": {"agree": 1, "disagree": 0}}, "HSE06-D3(BJ) against r²SCAN+rVV10": {"on_each_member's_sign": {"agree": 2, "disagree": 0}, "on_each_pair's_order": {"agree": 1, "disagree": 0}, "mean_difference": 0.02, "mean_absolute_difference_as_percent_of_the_mean_size": 8.3, "mean_absolute_difference_in_changes_between_members_as_percent_of_their_mean_size": 33.3}, "rev-vdW-DF2 against r²SCAN+rVV10": {"on_each_member's_sign": {"agree": 2, "disagree": 0}, "on_each_pair's_order": {"agree": 1, "disagree": 0}, "mean_difference": -0.04, "mean_absolute_difference_as_percent_of_the_mean_size": 16.7, "mean_absolute_difference_in_changes_between_members_as_percent_of_their_mean_size": 16.7}, "RPBE against r²SCAN+rVV10": {"on_each_member's_sign": {"agree": 2, "disagree": 0}, "on_each_pair's_order": {"agree": 1, "disagree": 0}, "mean_difference": 0.165, "mean_absolute_difference_as_percent_of_the_mean_size": 68.8, "mean_absolute_difference_in_changes_between_members_as_percent_of_their_mean_size": 25.0}}}, {"quantity": "the reaction energy, in eV", "methods_and_checks": ["Plane-wave PAW DFT on slabs in the DFT code, with no zero-point terms. A learned potential proposed the structures, r²SCAN+rVV10 converged them, and any other method is a single point on those. This sort of step missed our check against measurements. Against a barrier that we estimated from the measured lifetime of SiH₃ on Si(001) and an assumed prefactor, with zero-point terms added and the lowest of our mechanisms, r²SCAN+rVV10 was 0.34 eV too low (36% of its size). On the same structures the error was 0.34 eV (37%) in HSE06-D3(BJ), 0.53 eV (56%) in rev-vdW-DF2, 0.40 eV (43%) in RPBE. RPBE has no dispersion term, so can put a state that dispersion binds, as it does a large adsorbed molecule, far too high. The methods' agreement is therefore also counted without it."], "members": [{"member": "Si", "note": "Its own record lists a doubt.", "r²SCAN+rVV10": -1.43, "HSE06-D3(BJ)": -1.36, "rev-vdW-DF2": -1.27, "RPBE": -1.2}, {"member": "Si₀.₅Ge₀.₅", "note": "Its own record lists a doubt.", "r²SCAN+rVV10": -1.13, "HSE06-D3(BJ)": -0.99, "rev-vdW-DF2": -0.78, "RPBE": -0.74}], "agreement": {"margin": 0.03, "all methods but RPBE": {"on_each_member's_sign": {"agree": 2, "disagree": 0}, "on_each_pair's_order": {"agree": 1, "disagree": 0}}, "all methods": {"on_each_member's_sign": {"agree": 2, "disagree": 0}, "on_each_pair's_order": {"agree": 1, "disagree": 0}}, "HSE06-D3(BJ) against r²SCAN+rVV10": {"on_each_member's_sign": {"agree": 2, "disagree": 0}, "on_each_pair's_order": {"agree": 1, "disagree": 0}, "mean_difference": 0.105, "mean_absolute_difference_as_percent_of_the_mean_size": 8.2, "mean_absolute_difference_in_changes_between_members_as_percent_of_their_mean_size": 23.3}, "rev-vdW-DF2 against r²SCAN+rVV10": {"on_each_member's_sign": {"agree": 2, "disagree": 0}, "on_each_pair's_order": {"agree": 1, "disagree": 0}, "mean_difference": 0.255, "mean_absolute_difference_as_percent_of_the_mean_size": 19.9, "mean_absolute_difference_in_changes_between_members_as_percent_of_their_mean_size": 63.3}, "RPBE against r²SCAN+rVV10": {"on_each_member's_sign": {"agree": 2, "disagree": 0}, "on_each_pair's_order": {"agree": 1, "disagree": 0}, "mean_difference": 0.31, "mean_absolute_difference_as_percent_of_the_mean_size": 24.2, "mean_absolute_difference_in_changes_between_members_as_percent_of_their_mean_size": 53.3}}}]}